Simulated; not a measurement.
{"formula": "SnI3Cl", "space_group": "P2_1", "property": "Bader charges", "method": {"name": "r²SCAN+rVV10, with Bader's analysis of the density", "program": "our DFT code", "known_error": "In our tests on over 100 crystals, our DFT code's and VASP's mean charges of an element differed by 0.01 e in the median, and by about 0.3 e at most, in perchlorates, where our DFT code's match a calculation with all the electrons."}, "notes": ["A Bader charge is not an oxidation state: in a salt it's usually smaller, and in an alloy it also counts how the atoms share the space.", "Our own script averages the atoms' charges, and gives any maximum of the density on a bond between two like atoms of a non-metal or metalloid to those atoms.", "The values leave out spin–orbit coupling.", "The remaining notes are on the crystal's structure and ground state.", "With spin–orbit coupling a gap in r²SCAN+rVV10 is usually too narrow, so it needn't be nearer the real one than the gap without."], "caution": "The crystal's structure or ground state is in some doubt; see the notes after the results.", "structure": {"cell": {"a": 7.365, "b": 6.957, "c": 8.493, "beta": 90.2}, "sites": [["Sn", "2a", 0.1655, 0, 0.2509], ["I", "2a", 0.1762, 0.3765, 0.7502], ["I", "2a", 0.3392, 0.8728, 0.507], ["I", "2a", 0.3391, 0.8706, -0.0035], ["Cl", "2a", 0.1806, 0.3357, 0.2498]], "relaxed_in": "r²SCAN+rVV10", "starting_structure": "a calculated one from the Open Quantum Materials Database"}, "values": {"mean_charges_e": {"Sn": 1.47, "I": -0.3, "Cl": -0.56}, "mean_basin_volumes_Å3": {"Sn": 20.7, "I": 52.0, "Cl": 38.3}}, "ground_state": {"method": "r²SCAN+rVV10", "program": "our DFT code", "energy_above_hull_meV_per_atom": 24, "magnetic_order": "none"}, "notes_on_the_results": {"notes": ["The remaining notes are on the crystal's structure and ground state.", "The crystal's relaxation moved far from the starting structure.", "The crystal's structure is within 0.1 Å of space group Pmn2_1.", "In our tests on crystals of molecules, so narrow a gap in r²SCAN+rVV10 was typically 25 to 40% narrower than HSE06's, which may itself be too narrow."]}, "run_times": {"this_property": ["Our DFT code, r²SCAN+rVV10 single point with Bader charges (10 atoms, 90 k-points): 20 s on 16 vCPUs (Intel Xeon)."]}}